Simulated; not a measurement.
{"formula": "Tl3Cu2Cl4F2", "space_group": "I4/mmm", "property": "magnetic ground state among collinear orders", "method": {"name": "r²SCAN", "program": "dft", "known_error": "On oxides and halides that come out as metals without a U in our tests, it told rightly whether a magnet has a net moment or is an antiferromagnet in 25 of 44, and gave moments to 32 of 38 that have no magnetic order. Its competing phases and elements may have used any of our builds. Put on one zero, their energies agreed within 0.13 meV per atom in nine of ten, but about one magnetic run in fifty ended in another state."}, "notes": ["The moments are spins alone, and a site's is that within a sphere whose radius is about 0.4 of its atom's shortest bond.", "The values with spin–orbit coupling rest on a further run, with no atom moved and the spins started along c. All the others leave it out.", "r²SCAN binds monovalent Cu in halides too weakly against divalent Cu and the metal, by 0.3 to 0.5 eV for each Cu atom in our tests against measurement. So it makes the real CuCl, CuBr and CuI unstable, and halides with less Cu too stable.", "Without a U, r²SCAN can turn an insulating oxide or halide with moments into a metal.", "r²SCAN can give a metal moments that are too large, or that the real one lacks, and can choose the wrong order."], "caution": "Some of these results are doubtful; see the notes after them.", "structure": {"cell": {"a": 4.668, "c": 23.858}, "sites": [["Tl", "2a", 0, 0, 0], ["Tl", "4e", 0, 0, 0.1955], ["Cu", "4e", 0, 0, 0.3873], ["Cl", "8g", 0, 0.5, 0.095], ["F", "4e", 0, 0, 0.3013]], "relaxed_in": "r²SCAN", "starting_structure": "a calculated one from the Alexandria database"}, "values": {"magnetic_order": "antiferromagnetic", "kind_of_order_is_decided_in_this_method": true, "net_moment_μB_per_formula_unit": 0.0, "site_moments_μB": {"Cu": [0.22, -0.22], "Cl": [0.03, -0.03, 0.0]}, "with_spin_orbit": {"sizes_of_spin_moments_μB": {"Cu": 0.22}}, "without_it_on_the_same_k_points": {"sizes_of_spin_moments_μB": {"Cu": 0.22}}, "list_of_orders": [{"order": "the ground state's order (spins opposed in half of the Cu–Cu pairs at 4.66 Å, all at 5.37 Å and half at 7.35 Å)", "energy_meV_per_magnetic_atom": -9.0}, {"order": "spins opposed in half of the Cu–Cu pairs at 4.66 Å, none at 5.37 Å and half at 7.35 Å", "energy_meV_per_magnetic_atom": -9.0}, {"order": "parallel spins (0.1 μB on Cu)", "energy_meV_per_magnetic_atom": 0}, {"order": "spins opposed in none of the Cu–Cu pairs at 4.66 Å, all at 5.37 Å and none at 7.35 Å", "energy_meV_per_magnetic_atom": 9.3}]}, "ground_state": {"method": "r²SCAN", "program": "dft", "energy_above_hull_meV_per_atom": 92}, "notes_on_the_results": {"notes": ["By their coarse meshes of k-points, the list's energies can be several meV off.", "Spins are opposed in half of the Cu–Cu pairs at 4.67 Å and in all at 5.38 Å. The spins form (101) layers 1.0 to 3.5 Å apart, two up and two down. The pairs that Cl bridges at over 140° are Cu–Cl–Cu at 4.67 Å (159°), half opposed.", "This is the lowest state found from nine collinear starts. The list's distances and energies, per Cu, are from rougher runs with fewer k-points, on the structure relaxed from parallel spins. With the two compared states relaxed and with the full k-points, this state lies 8.2 meV per Cu below parallel spins. The list leaves out further states, from +9.3 up.", "In its magnetic order, a distortion strains the crystal by up to 0.2% and shifts atoms by up to 0.02 Å, which is averaged out in the structure that is given."]}}